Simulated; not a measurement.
{"formula": "C12H16NiS8", "space_group": "P1", "property": "band gap", "method": {"name": "HSE06, without phonons or spin–orbit coupling, but for the values that name the coupling", "program": "dft", "known_error": ""}, "notes": ["The change that spin–orbit coupling makes to the gap is from HSE06 made self-consistent with it.", "Coordinates of k are in the reciprocal axes of the conventional cell."], "structure": {"cell": {"a": 6.851, "b": 7.604, "c": 9.095, "alpha": 71.08, "beta": 75.83, "gamma": 76.81}, "sites": [["Ni", "1a", 0.0018, 0.0001, 0.0004], ["C", "1a", 0.0709, 0.1765, 0.6413], ["C", "1a", 0.1709, 0.4519, 0.1654], ["C", "1a", 0.2159, 0.3892, 0.3325], ["C", "1a", 0.2626, 0.1571, 0.6765], ["C", "1a", 0.4196, 0.2602, 0.348], ["C", "1a", 0.4348, 0.5643, 0.7592], ["C", "1a", 0.5971, 0.3444, 0.2293], ["C", "1a", 0.6266, 0.6086, 0.6367], ["C", "1a", 0.7476, 0.8234, 0.3218], ["C", "1a", 0.7485, 0.718, 0.6848], ["C", "1a", 0.8123, 0.612, 0.844], ["C", "1a", 0.9283, 0.8337, 0.3607], ["H", "1a", 0.014, 0.5252, 0.1639], ["H", "1a", 0.1929, 0.3321, 0.1183], ["H", "1a", 0.2111, 0.512, 0.3717], ["H", "1a", 0.2705, 0.5514, 0.0881], ["H", "1a", 0.3488, 0.6902, 0.7923], ["H", "1a", 0.336, 0.5083, 0.7139], ["H", "1a", 0.4121, 0.124, 0.3349], ["H", "1a", 0.4775, 0.4565, 0.8642], ["H", "1a", 0.5842, 0.3498, 0.1108], ["H", "1a", 0.5985, 0.4862, 0.2334], ["H", "1a", 0.66, 0.8564, 0.6883], ["H", "1a", 0.7426, 0.2563, 0.2523], ["H", "1a", 0.6807, 0.6191, 0.9388], ["H", "1a", 0.722, 0.4784, 0.6182], ["H", "1a", 0.926, 0.6775, 0.8639], ["H", "1a", 0.8752, 0.4645, 0.8507], ["S", "1a", 0.0054, 0.2687, 0.4557], ["S", "1a", 0.1183, 0.9244, 0.212], ["S", "1a", 0.2918, 0.067, 0.8706], ["S", "1a", 0.4823, 0.2168, 0.5422], ["S", "1a", 0.5361, 0.7387, 0.4521], ["S", "1a", 0.7217, 0.9066, 0.127], ["S", "1a", 0.8758, 0.1002, 0.7918], ["S", "1a", 0.9882, 0.7589, 0.5479]], "relaxed_in": "r²SCAN+rVV10", "starting_structure": "a measured one from the Crystallography Open Database"}, "values": {"band_gap_eV": 0.34, "gap_type": "direct", "valence_top_at": "zone-boundary point k = (0.5, 0.5, 0)", "conduction_bottom_at": "zone-boundary point k = (0.5, 0.5, 0)", "least_direct_gap_eV": 0.34, "band_gap_with_spin_orbit_eV": 0.34, "least_direct_gap_with_spin_orbit_eV": 0.34}, "ground_state": {"method": "r²SCAN+rVV10", "program": "dft", "energy_above_hull_meV_per_atom": 115, "band_gap_eV": 0.21, "magnetic_order": "none"}, "notes_on_the_results": {"notes": ["The remaining notes are on the crystal's structure and ground state.", "Its volume ends 6% smaller than in the measured structure from which it began. The calculation leaves out thermal and zero-point expansion."]}, "run_times": {"this_property": ["HSE06 single point with band energies, 2 runs (37 atoms, 45 k-points): 38 s (bands at 7 k-points) and 44 s (bands at 8 k-points) on 32 vCPUs (AMD EPYC).", "HSE06 single point with band energies, 3 runs (37 atoms, 12 k-points, bands at 7 k-points): 29 to 36 s each on 16 vCPUs (AMD EPYC), summing to 1.7 min.", "HSE06 single point (37 atoms, 45 k-points): 31 s on 32 vCPUs (AMD EPYC).", "HSE06 single point (37 atoms, 12 k-points): 23 s on 16 vCPUs (AMD EPYC).", "r²SCAN+SOC single point with band energies (37 atoms, 36 k-points, with a search for the band edges over many further k-points): 39 s on 16 vCPUs (AMD EPYC).", "HSE06+SOC single point with band energies, 3 runs (37 atoms, 12 k-points): from 1.9 min (bands at 1 k-point) to 3.0 min (bands at 7 k-points) on 32 vCPUs (AMD EPYC), summing to 7.7 min.", "r²SCAN single point, 2 runs (37 atoms): 10 s (24 k-points) and 21 s (100 k-points) on 16 vCPUs (AMD EPYC).", "r²SCAN single point with band energies, 2 runs (37 atoms, 60 k-points): 21 s (bands at 39 k-points) and 32 s (bands at 190 k-points) on 16 vCPUs (AMD EPYC).", "Together these used 6.2 vCPU-hours."]}}